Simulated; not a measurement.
{"formula": "AgTaS3", "space_group": "Cmcm", "property": "Seebeck coefficient against doping and temperature", "of": {"carriers": "holes"}, "method": {"name": "Boltzmann equation at a constant relaxation time, on r²SCAN's bands with spin–orbit coupling", "program": "The DFT code and BoltzTraP2 26.3.1", "known_error": "In our tests on six undoped semimetals at 300 K, it had the wrong sign in four, and missed the measured coefficients by 9 to 177 μV/K. In later tests with the DFT code on ScAs and WSi₂, whose bands overlap by over 1 eV, it had the right signs, and missed their small coefficients by up to 7 μV/K. In our tests on 18 doped crystals with gaps under 1 eV in r²SCAN, it missed 76 measured coefficients by 24 μV/K in the median, and nine in ten by under 100."}, "notes": ["BoltzTraP2 interpolated the bands from 177 k-points that symmetry leaves distinct, and misses further points near the edges by about 1 meV.", "The undoped values hang on the gap, and the coefficient above all on the assumption that electrons and holes have the same relaxation time.", "Each mass is that of one parabolic band with as many holes and the same conductivity or Seebeck coefficient. Those are of the holes alone, and count the undoped crystal's own among them.", "The values without an axis are for grains of all orientations side by side.", "While one sign of carrier conducts, the coefficient depends on how the relaxation time changes with energy, and not on its length. The second set of values has scattering in proportion to the density of states, which in doped crystals missed measurements by more, nearly always falling short, and sometimes had the wrong sign.", "Doping only moves the Fermi level in the static crystal's bands, which is crude at 10²¹ per cm³. Phonon drag and polarons are left out, and whether the crystal can be so doped or so heated isn't calculated.", "The remaining notes are on the crystal's structure and ground state.", "A real form can lie above another if it is made at high pressure or temperature. DFT can also misrank two forms, as r²SCAN puts rutile above anatase, and hcp Co above bcc.", "r²SCAN puts Cu's and Ag's filled d levels too high, so such a compound's gap is typically 0.6 to 1.1 eV too narrow, and can close."], "caution": "Some of these results are doubtful; see the notes after them.", "values": {"net_doping_per_cm3": [1e+18, 1e+19, 1e+20, 1e+21], "seebeck_coefficient_microvolt_per_K": {"300 K": [43, 127, 79, 25], "600 K": [32, 64, 126, 49], "900 K": [29, 44, 127, 74]}, "seebeck_coefficient_with_scattering_by_density_of_states_microvolt_per_K": {"300 K": [11, 74, 51, -15], "600 K": [15, 34, 79, -18], "900 K": [22, 30, 71, -10]}, "seebeck_coefficient_by_axis_microvolt_per_K": {"a": {"300 K": [-46, 66, 85, 24], "600 K": [-46, -11, 124, 56], "900 K": [-53, -36, 98, 92]}, "b": {"300 K": [-39, 79, 91, 27], "600 K": [-35, 2, 133, 53], "900 K": [-28, -11, 112, 79]}, "c": {"300 K": [97, 152, 76, 24], "600 K": [83, 107, 125, 46], "900 K": [81, 93, 138, 67]}}, "conductivity_over_relaxation_time_1e18_per_ohm_m_s": {"300 K": [0.76, 0.97, 5.8, 40], "600 K": [2.3, 2.4, 5.8, 38], "900 K": [4.4, 4.5, 6.6, 36]}, "conductivity_over_relaxation_time_by_axis_1e18_per_ohm_m_s": {"a": {"300 K": [0.43, 0.45, 2.5, 20], "600 K": [1.4, 1.3, 2.6, 19], "900 K": [2.7, 2.7, 3.2, 19]}, "b": {"300 K": [0.44, 0.48, 2.9, 24], "600 K": [1.5, 1.5, 3.1, 24], "900 K": [3.0, 3.0, 3.9, 23]}, "c": {"300 K": [1.4, 2.0, 12, 75], "600 K": [4.1, 4.4, 12, 72], "900 K": [7.5, 7.7, 13, 68]}}, "undoped_seebeck_coefficient_microvolt_per_K": {"300 K": 29, "600 K": 28, "900 K": 27}, "undoped_seebeck_coefficient_with_scattering_by_density_of_states_microvolt_per_K": {"300 K": 2, "600 K": 13, "900 K": 21}, "undoped_seebeck_coefficient_by_axis_microvolt_per_K": {"a": {"300 K": -59, "600 K": -49, "900 K": -55}, "b": {"300 K": -53, "600 K": -39, "900 K": -30}, "c": {"300 K": 85, "600 K": 80, "900 K": 80}}, "undoped_conductivity_over_relaxation_time_1e18_per_ohm_m_s": {"300 K": 0.75, "600 K": 2.3, "900 K": 4.4}, "undoped_conductivity_over_relaxation_time_by_axis_1e18_per_ohm_m_s": {"a": {"300 K": 0.44, "600 K": 1.4, "900 K": 2.7}, "b": {"300 K": 0.45, "600 K": 1.5, "900 K": 3.0}, "c": {"300 K": 1.4, "600 K": 4.1, "900 K": 7.5}}, "undoped_carriers_of_each_sign_per_cm3": {"300 K": 6.3e+18, "600 K": 2.2e+19, "900 K": 4.5e+19}, "fermi_level_below_the_valence_band_top_eV": {"300 K": [-0.01, 0.01, 0.12, 0.48], "600 K": [-0.01, 0.0, 0.1, 0.46], "900 K": [-0.01, -0.01, 0.08, 0.44]}, "conductivity_mass_in_electron_masses": {"300 K": [0.45, 0.45, 0.48, 0.71], "600 K": [0.48, 0.48, 0.51, 0.73], "900 K": [0.53, 0.53, 0.54, 0.77]}, "seebeck_mass_in_electron_masses": {"300 K": [0.6, 0.6, 0.6, 0.82], "600 K": [0.6, 0.6, 0.6, 0.83], "900 K": [0.62, 0.62, 0.63, 0.85]}, "highest_power_factor_over_relaxation_time_1e10_W_per_m_K2_s": {"300 K": 4.0, "600 K": 10, "900 K": 20}, "doping_at_that_power_factor_per_cm3": {"300 K": 5e+19, "600 K": 2e+20, "900 K": 1e+21}, "seebeck_coefficient_at_that_power_factor_microvolt_per_K": {"300 K": 112, "600 K": 105, "900 K": 74}, "with_a_coefficient_of_at_least_100_microvolt_per_K": {"highest_power_factor_over_relaxation_time_1e10_W_per_m_K2_s": {"900 K": 19}, "doping_at_that_power_factor_per_cm3": {"900 K": 4e+20}, "seebeck_coefficient_at_that_power_factor_microvolt_per_K": {"900 K": 100}}, "gap_of_these_bands_eV": 0.02}, "structure": {"cell": {"a": 3.387, "b": 14.137, "c": 7.781}, "sites": [["Ag", "4a", 0, 0, 0], ["Ta", "4c", 0, 0.2627, 0.25], ["S", "4c", 0, 0.8962, 0.25], ["S", "8f", 0, 0.3266, 0.5707]], "relaxed_in": "r²SCAN", "starting_structure": "a calculated one from the Materials Project"}, "ground_state": {"method": "r²SCAN", "program": "dft", "energy_above_hull_meV_per_atom": 11, "magnetic_order": "none"}, "notes_on_the_results": {"notes": ["The undoped crystal's own electrons and holes change the coefficient by 10 μV/K or more up to 10¹⁹ per cm³ at 300 K, up to 10²⁰ at 600 K and up to 10²⁰ at 900 K, and the second set's often at heavier doping and lower temperature too. Those values hang on the gap, and on giving electrons and holes the same relaxation time. r²SCAN usually makes a gap too narrow. HSE06 gives these bands a gap of 0.41 eV.", "The bands have a gap of 0.02 eV, against a gap or overlap of under 0.05 eV without spin–orbit coupling. A narrow gap or an overlap can change much with the method, and these results with it.", "Within 0.3 eV of their top, the valence bands have maxima at the zone-boundary point k = (0, 1, 0) (one valley). Here k is in the reciprocal axes of the conventional cell. Valleys with a barrier of under 15 meV between them count as one.", "If the real crystal has a gap, even HSE06 may leave it too narrow or closed, since the structure was relaxed without one, which can move the bonds that set it.", "The highest power factor is sought among the dopings of 10¹⁷ to 10²¹ per cm³ that give the coefficient the carriers' own sign, and leave the Fermi level within 0.5 eV of the gap. At 900 K it is still rising at one of those limits. At 900 K its coefficient is under 100 μV/K in size, so the carriers' own conduction of heat would leave a poor thermoelectric.", "The remaining notes are on the crystal's structure and ground state.", "The crystal's relaxation began in space group Cmc2_1 with 10 atoms in the primitive cell, and ended within 0.03 Å of the higher symmetry of space group Cmcm.", "The crystal lies 11 meV per atom above another structure of this formula, one from our own calculations in space group P-1."]}, "run_times": {"this_property": ["r²SCAN+SOC single point with band energies, 3 runs (10 atoms, 270 k-points): from 29 s (bands at 54 k-points) to 36 s (bands at 80 k-points) on 16 vCPUs (AMD EPYC), summing to 95 s.", "BoltzTraP2, band interpolation and Boltzmann transport (10 atoms, 7 bands, 177 irreducible k-points): 3 s on 4 vCPUs (AMD EPYC).", "BoltzTraP2, band interpolation and search for valleys (10 atoms, 7 bands, 177 irreducible k-points): 3 s on 4 vCPUs (AMD EPYC).", "Together these used 26 vCPU-minutes."]}}